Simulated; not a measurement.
{"formula": "SiC", "space_group": "R3m", "property": "point defect", "of": {"defect": "Si vacancy", "site": ["Si", "3a", 0, 0, 0.7084]}, "method": {"name": "HSE06 supercell at one k-point, with the atoms held where r²SCAN left them after a search in PBEsol, and corrected for its size", "program": "VASP 6.6.1, with our DFT code for the band gap and the permittivities, and pydefect 0.10.1 for the correction"}, "notes": ["VASP then ran HSE06 on six of the defect's structures and on the perfect cell, with the atoms held. Those are the states that were stable in r²SCAN or might become so, and the hybrid hasn't tested any other charge. The valence-band top is the perfect cell's highest level, moved by r²SCAN's step from its k-point to the true top, and the gap of 2.6 eV is HSE06's by our DFT code.", "The remaining notes are on the crystal's structure and ground state.", "The gap in r²SCAN is typically 20 to 30% too narrow, by our tests."], "caution": "Some of these results are doubtful; see the notes after them.", "values": {"host_band_gap_eV": 2.61, "stable_charges": [2, 1, 0, -1, -2], "transition_levels": [{"charges": "+2/+1", "above_valence_band_eV": 1.39, "below_conduction_band_eV": 1.22}, {"charges": "+1/0", "above_valence_band_eV": 1.98, "below_conduction_band_eV": 0.63}, {"charges": "0/-1", "above_valence_band_eV": 2.03, "below_conduction_band_eV": 0.58}, {"charges": "-1/-2", "above_valence_band_eV": 2.51, "below_conduction_band_eV": 0.1}]}, "structure": {"cell": {"a": 3.079, "c": 60.41}, "sites": [["Si", "3a", 0, 0, 0], ["Si", "3a", 0, 0, 0.0834], ["Si", "3a", 0, 0, 0.2083], ["Si", "3a", 0, 0, 0.2917], ["Si", "3a", 0, 0, 0.4584], ["Si", "3a", 0, 0, 0.5833], ["Si", "3a", 0, 0, 0.7084], ["Si", "3a", 0, 0, 0.8333], ["C", "3a", 0, 0, 0.0312], ["C", "3a", 0, 0, 0.1146], ["C", "3a", 0, 0, 0.2395], ["C", "3a", 0, 0, 0.3229], ["C", "3a", 0, 0, 0.4896], ["C", "3a", 0, 0, 0.6147], ["C", "3a", 0, 0, 0.7397], ["C", "3a", 0, 0, 0.8646]], "relaxed_in": "r²SCAN", "starting_structure": "a measured one from the Crystallography Open Database"}, "ground_state": {"method": "r²SCAN", "program": "our DFT code", "energy_above_hull_meV_per_atom": 0, "magnetic_order": "none"}, "notes_on_the_results": {"notes": ["Charges from +2 to −4 were calculated, in a supercell of 144 atoms whose images lie 9.2 Å apart. There, at one mean-value k-point, away from Γ, VASP relaxed 43 defect structures with PBEsol, and then, with r²SCAN, the best at each charge that the defect held. A relaxation stops, often at its first step in the second functional, once it is predicted to gain under 4 meV more in the first or 8 meV in the second, and that gain is counted. One that runs out of steps may have up to 50 meV left. The size correction (after Kumagai and Oba) uses a static permittivity of 9.8 to 10.1 by axis. Of three sites it is on the one that is lowest at a charge of −4, by 0.02 and 0.49 eV in PBEsol. Its other charges were started only there, and on another site its levels may differ. Of the eight sites that Si has, only three were calculated.", "A hybrid can put a charge's structures and spins in another order than r²SCAN does, and tends to favour bonds between anions. So any other one that r²SCAN had relaxed was to be repeated too, if by r²SCAN's differences of energy it would come within 0.2 eV of being stable in HSE06, within 0.5 eV at a charge that HSE06 hadn't yet run, or within 0.8 eV where it has more such bonds than r²SCAN's choice. That added one run, at a charge of 0. For the charge of 0, a state with three more such bonds and no unpaired electron lies 0.56 eV below the first one that HSE06 ran, and takes its place. r²SCAN had put it about as low as its own choice.", "As the Fermi level rises through the gap, the defect's charge goes from +2 to +1, then 0, then −1, then −2. (+2/+1) lies 1.39 eV above the valence-band top and 1.22 eV below the conduction-band bottom. (+1/0) lies 1.98 eV above the valence-band top and 0.63 eV below the conduction-band bottom. (0/−1) lies 2.03 eV above the valence-band top and 0.58 eV below the conduction-band bottom. (−1/−2) lies 2.51 eV above the valence-band top and 0.10 eV below the conduction-band bottom.", "Counting from the valence-band top, the study from r²SCAN's energies, in the same gap, has (+2/+1) at 1.40 eV; (+1/−1) at 1.81 eV; (−1/−2) at 2.53 eV.", "At a charge of −2, with two unpaired electrons and 75% of the atoms' spin on four C, its 4 nearest C (at first 1.89 Å away) move about 0.15 Å outwards. At a charge of −1, with three unpaired electrons and 77% of the atoms' spin on four C, its 4 nearest C (at first 1.89 Å away) move about 0.15 Å outwards. At a charge of 0, one C atom nearby moves 2.3 Å, into the empty site, and then has 3 C at 1.55 Å. At a charge of +1, with one unpaired electron and 45% of the atoms' spin on one C, one C atom nearby moves 2.4 Å, into the empty site, and then has 3 C at 1.55 Å. At a charge of +2, one C atom nearby moves 2.4 Å, into the empty site, and then has 3 C at 1.53 Å.", "At a charge of −2 or above, the vacancy's holes can bond the anions around it in many ways. So further starting structures brought those anions together, or moved one towards the empty site. The most promising new structures, if any, were also relaxed in r²SCAN, and count where it finds them clearly lower. A still lower one isn't ruled out. That near the conduction-band bottom, and at so high a charge, (−1/−2) may not lie in the gap at all, given the error of the correction for the cell's size.", "Each charge's spin was chosen at a k-point that splits degenerate levels, and in PBEsol unless another came close there, so a higher one may be the true one. At a charge of 0, +1 and +2 it has in effect become C on Si's site beside a vacancy of C. No barrier to that change was calculated, so a plain vacancy may persist, with other levels. Only the nearest neighbours are listed, so longer bonds may be left out.", "The charge 0 is stable by only 0.02 eV, which is within this method's error, so it may not be stable at all. HSE06 often makes so wide a gap too narrow, by a few tenths of an eV or, in the widest, by over 2 eV, so levels may lie further from one edge or both than is given, and one just inside the true gap may be missed."], "on_the_method": {"known_error": "This sort of defect wasn't checked systematically, but donors' levels deeper than 0.1 eV were 0.3 eV from measured ones on average, and anion vacancies' 0.5 eV."}}, "run_times": {"this_property": ["Our DFT code, r²SCAN single point (16 atoms, 64 k-points): 6 s on 4 vCPUs (Intel Xeon 6975P-C).", "Our DFT code, HSE06 single point with band energies (16 atoms, 64 k-points, bands at 1 k-point): 32 s on 16 vCPUs (Intel Xeon).", "Our DFT code, r²SCAN single point with band energies (16 atoms, 121 k-points, bands at 4 k-points): 5 s on 4 vCPUs (AMD EPYC 9R45).", "Our DFT code, r²SCAN DFPT Γ-point phonons, permittivity and Born charges with their ground state (16 atoms, 64 k-points, further k-points of its own for the field's response): 25 s on 16 vCPUs (AMD EPYC).", "pydefect, finite-size charge corrections, 47 runs: 2 to 4 s each on 4 vCPUs, summing to 1.9 min.", "Its runs, timed or not, include those on the perfect crystal, and the semilocal search for the defect's structures."]}}